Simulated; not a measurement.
{"formula": "CsLiSnCl4", "space_group": "P2_1/m", "property": "orbital make-up of the electronic states", "method": {"name": "r²SCAN+rVV10, with Löwdin's projections of the states", "program": "our DFT code", "known_error": "In our tests on 61 crystals, our DFT code and VASP agreed within 0.05 eV on a centre and 1 point on a share nine times in ten, but another choice of orbitals often changes a share by 10 to 60% of itself, and typically moves a centre by 0.1 eV, or by 0.3 for an early metal's d and 0.7 for a metal's p."}, "notes": ["Our DFT code projects the states on free atoms' orbitals, made orthogonal by Löwdin's method, and our own script averages over energy, so counts and shares are approximate.", "A shell's centre is the mean energy of the middle 80% of its filled states, over all its element's atoms, and its marks are the means around their 10% and 90% points. Its count includes its share of the bonds, so a formally empty shell has one too.", "Energies are from the valence-band top, and states are counted down to −17 eV. A shell may have gaps between its marks, so its centre is a mean and needn't be a level. Weight in a distant band can pull a mark far out, and the centre too.", "The shares of the highest filled and the lowest empty state are means over any states that are degenerate with them. Those within 0.3 eV can differ, since a flatter band nearby can outweigh that state.", "The rest of the states lies in shells that aren't named, such as most elements' outer s, or in no orbital, as between the atoms. Most metals' empty p shells aren't projected on, so their neighbours' counts and shares take in part of that weight.", "The empty d shell of Cs isn't projected on, so the other atoms' shares take in part of that weight.", "These states are calculated without spin–orbit coupling, which would split Cs 5p and Sn 5p.", "The remaining notes are on the crystal's structure and ground state.", "The gap of a halide in r²SCAN+rVV10 is typically 25 to 35% too narrow, by our tests."], "caution": "The crystal's structure or ground state is in some doubt; see the notes after the results.", "structure": {"cell": {"a": 6, "b": 7.147, "c": 10.249, "beta": 115.61}, "sites": [["Cs", "2e", 0.1826, 0.25, 0.4278], ["Li", "2e", 0.7034, 0.25, 0.802], ["Sn", "2e", 0.3452, 0.25, 1.0281], ["Cl", "2e", 0.8462, 0.25, 0.6341], ["Cl", "2e", 0.9339, 0.25, 0.0569], ["Cl", "4f", 0.55, 0.0144, 0.2329]], "relaxed_in": "r²SCAN+rVV10", "starting_structure": "a calculated one from the Alexandria database"}, "values": {"filled_shells": {"Cs 5p": {"electrons_per_atom": 6.0, "centre_eV": -6.59, "lower_mark_eV": -6.7, "upper_mark_eV": -6.3}, "Sn 5s": {"electrons_per_atom": 1.9, "centre_eV": -4.43, "lower_mark_eV": -8.0, "upper_mark_eV": -0.4}, "Sn 5p": {"electrons_per_atom": 1.4, "centre_eV": null, "lower_mark_eV": null, "upper_mark_eV": -0.8}, "Cl 3p": {"electrons_per_atom": 5.6, "centre_eV": -2.02, "lower_mark_eV": -3.8, "upper_mark_eV": -0.7}}, "shares_within_0.3_eV_of_the_valence_band_top_percent": {"Cl 3p": 65, "Sn 5s": 26, "Sn 5p": 8, "the rest": 1}, "shares_within_0.3_eV_of_the_conduction_band_bottom_percent": {"Sn 5p": 73, "Cl 3p": 16, "Sn 5s": 1, "the rest": 11}, "shares_of_the_highest_filled_state_percent": {"Cl 3p": 67, "Sn 5s": 25, "Sn 5p": 7, "the rest": 1}, "shares_of_the_lowest_empty_state_percent": {"Sn 5p": 73, "Cl 3p": 16, "the rest": 10}}, "ground_state": {"method": "r²SCAN+rVV10", "program": "our DFT code", "energy_above_hull_meV_per_atom": 45, "magnetic_order": "none"}, "notes_on_the_results": {"notes": ["Part of Sn 5p lies far down, among the s bands, which pull its lower mark down to −14.7 eV, and can pull its centre too, which comes out at −4.33 eV, so neither is given as a value.", "The highest energy at which Cs 5p holds most of the states is −6.42 eV, with no empty range between that and the next filled states.", "The remaining notes are on the crystal's structure and ground state.", "The crystal's relaxation moved far from the starting structure."]}, "run_times": {"this_property": ["Our DFT code, r²SCAN+rVV10 single point with density of states (14 atoms, 60 k-points, 480-point k-mesh for the density of states): 55 s on 16 vCPUs (Intel Xeon)."]}}